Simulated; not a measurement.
{"formula": "Ho6Co2Ga", "space_group": "Immm", "property": "orbital make-up of the electronic states", "method": {"name": "r²SCAN, with Löwdin's projections of the states", "program": "our DFT code", "known_error": "In our tests on 61 crystals, our DFT code and VASP agreed within 0.05 eV on a centre and 1 point on a share nine times in ten, but another choice of orbitals often changes a share by 10 to 60% of itself, and typically moves a centre by 0.1 eV, or by 0.3 for an early metal's d and 0.7 for a metal's p."}, "notes": ["Our DFT code projects the states on free atoms' orbitals, made orthogonal by Löwdin's method, and our own script averages over energy, so counts and shares are approximate.", "A shell's centre is the mean energy of the middle 80% of its filled states, over all its element's atoms, and its marks are the means around their 10% and 90% points. Its count includes its share of the bonds, so a formally empty shell has one too.", "Energies are from the Fermi level, and states are counted down to −12 eV, or −17 for Ho 5d, Ga 4s and Ga 4p. A shell may have gaps between its marks, so its centre is a mean and needn't be a level. Weight in a distant band can pull a mark far out, and the centre too.", "Densities of states are of both spins, and are converged to about 5%, except beside narrow peaks and in dips. Those at the Fermi level are averaged over about 0.1 eV, so beside a steep edge they take in its tail.", "The rest of the states lies in shells that aren't named, such as most elements' outer s, or in no orbital, as between the atoms. Most metals' empty p shells aren't projected on, so their neighbours' counts and shares take in part of that weight.", "The d shell of Ho is wide enough to take in part of the neighbours' states, so its weight in the filled states and at the Fermi level can be too high.", "The remaining notes are on the crystal's structure and ground state.", "Ho is calculated as trivalent, with its 4f electrons held in the core, so their moment and levels are left out. Its PAW file is pslibrary's, regenerated with an added f projector that was set by agreement with VASP.", "r²SCAN puts the magnetic metals Cr, Fe and Co too low in energy beside many of their compounds, so one that has been made can seem unstable, most of all where that element is among its competing phases.", "r²SCAN can give a metal moments that are too large, or that the real one lacks, and can choose the wrong order."], "caution": "The crystal's structure or ground state is in some doubt; see the notes after the results.", "values": {"filled_shells": {"Ho 5d": {"electrons_per_atom": 2.1, "centre_eV": -1.6, "lower_mark_eV": -3.5, "upper_mark_eV": -0.3}, "Co 3d": {"electrons_per_atom": 7.9, "centre_eV": -1.83, "lower_mark_eV": -3.0, "upper_mark_eV": -0.7}, "Ga 4s": {"electrons_per_atom": 1.2, "centre_eV": -6.22, "lower_mark_eV": -6.9, "upper_mark_eV": -3.7}, "Ga 4p": {"electrons_per_atom": 2.6, "centre_eV": -1.71, "lower_mark_eV": -3.5, "upper_mark_eV": -0.5}}, "states_at_the_fermi_level_per_eV_per_atom": 0.66, "mean_states_per_eV_per_atom_in_ranges_from_the_fermi_level": {"−1.5 to 0 eV": 1.05, "−0.3 to 0 eV": 0.66, "0 to 0.3 eV": 0.59, "0 to 1.5 eV": 1.05}, "shares_at_the_fermi_level_percent": {"Ho 5d": 57, "Co 3d": 24, "Ga 4p": 4, "the rest": 14}, "states_at_the_fermi_level_per_eV_per_atom_of_its_element": {"Ho 5d": 0.57, "Co 3d": 0.71, "Ga 4s": 0.026, "Ga 4p": 0.26}}, "structure": {"cell": {"a": 9.258, "b": 9.447, "c": 9.742}, "sites": [["Ho", "8l", 0, 0.2957, 0.2298], ["Ho", "8m", 0.2003, 0, 0.1816], ["Ho", "8n", 0.2844, 0.3167, 0], ["Co", "4g", 0, 0.1206, 0], ["Co", "4i", 0, 0, 0.3883], ["Ga", "2b", 0, 0.5, 0.5], ["Ga", "2d", 0.5, 0, 0.5]], "relaxed_in": "r²SCAN", "starting_structure": "a measured one from the Crystallography Open Database"}, "ground_state": {"method": "r²SCAN", "program": "our DFT code", "energy_above_hull_meV_per_atom": 16, "magnetic_order_without_4f_moments": "antiferromagnetic", "kind_of_order_is_decided_in_this_method": false}, "notes_on_the_results": {"notes": ["Within 1.5 eV of the Fermi level the density of states, per eV and atom and averaged over about 0.1 eV, is highest (1.47) at +1.35 eV. Within 1.5 eV of the Fermi level it is lowest (0.54) at +0.20 eV.", "The remaining notes are on the crystal's structure and ground state.", "Started from a learned potential's guess instead, DFT relaxes the crystal into another form, with space group Immm and 23.49 Å³ per atom, which is 4 meV per atom lower.", "The magnetic order is undecided, since the lowest states are too close to rank with confidence."]}, "run_times": {"this_property": ["Our DFT code, r²SCAN single point with density of states (36 atoms, 4×4×4 k-mesh, 7×7×7 k-mesh for the density of states, spin-polarised): 6.2 min on 16 vCPUs (AMD EPYC)."]}}